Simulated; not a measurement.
{"formula": "GaTe", "space_group": "C2/m", "property": "relaxed structure and ground state", "method": {"name": "r²SCAN", "program": "dft", "spin_orbit_shift_from": {"band gap": "r²SCAN+SOC", "formation energy": "r²SCAN+SOC"}, "in_general": "The crystal is relaxed with density functional theory in a plane-wave PAW code, using r²SCAN, a meta-GGA functional, with spin. DFT starts from a learned potential's guess (PET-MAD or PET-OMat) where that lies near the starting structure, and from the starting structure too where the guess goes far. A few collinear magnetic orders are tried wherever a moment survives, and the relaxation keeps the starting symmetry unless such an order lowers it. All this is at 0 K, for perfectly ordered crystals, without zero-point energy, spin–orbit coupling, a Hubbard U or long-range dispersion forces."}, "values": {"volume_Å3_per_atom": 32.15, "density_g_per_cm3": 5.1, "formation_energy_eV_per_atom": -0.445, "cohesive_energy_eV_per_atom": 3.0, "band_gap_eV": 1.5, "least_direct_gap_eV": 1.51, "formation_energy_with_spin_orbit_eV_per_atom": -0.437, "band_gap_with_spin_orbit_eV": 1.45, "magnetic_order": "none"}, "structure": {"cell": {"a": 18.227, "b": 4.102, "c": 10.822, "beta": 107.51}, "sites": [["Ga", "4i", 0.0623, 0, 0.0832], ["Ga", "4i", 0.263, 0, 0.6961], ["Ga", "4i", 0.3608, 0, 0.5857], ["Te", "4i", 0.044, 0, 0.3214], ["Te", "4i", 0.3346, 0, 0.3309], ["Te", "4i", 0.3486, 0, 0.9437]], "relaxed_in": "r²SCAN", "starting_structure": "a measured one from the Crystallography Open Database", "before_relaxation": {"space_group": "C2/m", "cell": {"a": 17.404, "b": 4.077, "c": 10.458, "beta": 104.44}, "sites": [["Ga", "4i", 0.0632, 0, 0.0827], ["Ga", "4i", 0.2589, 0, 0.6994], ["Ga", "4i", 0.3626, 0, 0.5809], ["Te", "4i", 0.0403, 0, 0.3274], ["Te", "4i", 0.3417, 0, 0.3223], ["Te", "4i", 0.3434, 0, 0.9487]]}}, "measured": ["Measured at an unlisted temperature: a = 17.404 Å, b = 4.077 Å, c = 10.458 Å and β = 104.44° (Julien-Pouzol et al., Acta Crystallographica B 35, 2848, 1979; COD 2107252). The relaxed volume is 7.4% larger. In the measured cell, the relaxed fractional coordinates put every atom within 0.17 Å of its measured place."], "notes_on_the_results": {"notes": ["Relaxed GaTe: space group C2/m, 12 atoms in the primitive cell, 32.15 Å³ per atom, 5.10 g/cm³", "Neighbours: Ga1 has 1 Ga at 2.44 Å and 3 Te (2 at 2.69 and 1 at 2.70 Å) [GaTe₃, with angles of 100 and 111°]. Ga2 has 1 Ga at 2.43 Å and 3 Te (1 at 2.66 and 2 at 2.67 Å) [GaTe₃, with angles of 100 and 106°]. Ga3 has 1 Ga at 2.43 Å and 3 Te (1 at 2.65 and 2 at 2.68 Å) [GaTe₃, with angles of 100 and 106°]. Te1 has 3 Ga (2 at 2.68 and 1 at 2.70 Å). Te2 has 3 Ga (1 at 2.65 and 2 at 2.67 Å). Te3 has 3 Ga (1 at 2.66 and 2 at 2.69 Å).", "The strongest bonds, judged by their lengths, form layers, and the shortest contact between those is Te–Te at 4.27 Å.", "DFT ends in this structure both from the starting structure and from a learned potential's guess.", "Formation energy: −0.445 eV per atom, from α-Ga (space group Cmce) and trigonal Te (space group P3_121).", "Magnetism: no moments survive from a start with parallel spins.", "Band gap (r²SCAN): 1.50 eV, indirect, from the zone-boundary point k = (1, 0, −0.5) to a point near k = (0.94, 0, −0.27). At their nearest, the two edges' k-points lie 0.13 Å⁻¹ apart. The least direct gap is 1.51 eV, at a point near k = (1.03, 0, −0.38). Here k is in the reciprocal axes of the conventional cell.", "Band gap in r²SCAN, with spin–orbit coupling: 1.45 eV, against 1.50 eV without it. With it the least direct gap is 1.46 eV.", "In r²SCAN the coupling raises the formation energy by 0.008 eV per atom, to −0.437."]}, "run_times": {"this_calculation": ["r²SCAN single point, 3 runs (12 atoms): from 10 s (20 k-points) to 91 s (36 k-points, spin-polarised) on 4 vCPUs (Intel Xeon), summing to 3.1 min.", "r²SCAN relaxation, 2 runs (12 atoms): 34 s (36 k-points, 7 steps) and 68 s (108 k-points, 4 steps) on 16 vCPUs (Intel Xeon).", "r²SCAN relaxation, 2 runs (12 atoms, 25 k-points): 1.9 min (5 steps) and 1.9 min (6 steps) on 4 vCPUs (Intel Xeon).", "r²SCAN single point with band energies, 2 runs (12 atoms, 36 k-points): 9 s (bands at 44 k-points) and 21 s (bands at 63 k-points) on 16 vCPUs (Intel Xeon).", "r²SCAN single point with band energies (12 atoms, 36 k-points, bands at 14 k-points): 43 s on 4 vCPUs (Intel Xeon).", "r²SCAN+SOC single point with band energies (12 atoms, 20 k-points, bands at 14 k-points): 2.2 min on 16 vCPUs (Intel Xeon).", "Together these used 1.7 vCPU-hours."]}}